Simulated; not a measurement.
{"material": "amorphous In₆₄Sn₃₆ oxide", "family": "amorphous oxide semiconductors", "design": {"base": "Sn", "second": "In", "second_percent": 64, "third": null, "third_percent": 0, "fourth": null, "fourth_percent": 0}, "nominal_atomic_percent": {"In": 23.88, "O": 62.69, "Sn": 13.43}, "method": "One cell of this glass, which learned potentials quenched from the melt and DFT then relaxed. One cell's values scatter about the glass's. Springs kept the hot anions from pairing. So fast a quench leaves more disorder than a real glass has, and the composition may really crystallise or unmix. VASP then calculated the cells in r²SCAN+rVV10 at one k-point, without spin. A cell counts as relaxed if no force is over 0.15 eV/Å. A learned potential proposes how the ions follow a strain or a field, and directions in which it slides are pinned. That can leave one cell's modulus a fifth too high. The moduli are Voigt's averages, an upper bound. Neighbours are counted within 1.32 times the cation's usual distance to its three nearest anions, and their means are over the cations. The mean bond length averages each kind of bond's median. The formation energy is from the elements' crystals and molecules, whose runs had their own cutoff and k-meshes, with no correction. The electrons' responses are plain r²SCAN's. ε∞ is from our DFT code, by perturbation theory on a 3×3×3 mesh, with the cells as VASP had relaxed them. The ions' part of κ is VASP's, with Born charges from a finite field at one k-point. The spectrum is VASP's, of independent electrons on a 3×3×3 mesh, with the empty bands raised by HSE06's shift. Tauc's line is fitted where α is 30,000 to 200,000 per cm, and no gap is given where it ends well below the cells' lowest transitions. The index is at 633 nm, from our DFT code's ε∞, with that spectrum's dispersion.", "check_against_measurements": {"summary": "Against measurements on dense films and bulk glasses of oxides and oxynitrides, this method's mean error, and its root-mean-square error in a change, were: density 1% low and 5% (45 cases); Young's modulus 18% low and 21% (29 cases); index 1% high and 3% (34 cases); dielectric constant κ 3% low and 37% (76 cases); Tauc gap 13% low and 23% (31 cases, and 1 with no value). Over amorphous materials of all sorts, they were 1% high and 2% for 50 bond lengths, and 1% high and 13% for 53 coordination numbers. No formation energy or thermal conductivity was compared. Those cases had ε∞ from VASP's finite field at one k-point, so the index and κ with our DFT code's ε∞ haven't been compared with measurements.", "properties": {"density": {"bar": "met", "least_change_taken_as_resolved": "12%"}, "Young's modulus": {"bar": "missed, with an error in a change of 21% (23% among films), against a bar of 11% and 64% for predicting no change", "least_change_taken_as_resolved": "26%"}, "refractive index": {"bar": "missed, with an error in a change of 4.1% among films, against a bar of 3.5% and 19% for predicting no change", "least_change_taken_as_resolved": "7%"}, "dielectric constant κ": {"bar": "missed, with an error in a change of 37% (45% among films), against a bar of 15% and 90% for predicting no change", "least_change_taken_as_resolved": "57%"}, "mean bond length": {"bar": "missed, with an error in a change of 2.7% among films, against a bar of 2% and 22% for predicting no change", "least_change_taken_as_resolved": "4%"}, "mean coordination number": {"bar": "missed, with an error in a change of 13% (15% among films), against a bar of 10% and 69% for predicting no change", "least_change_taken_as_resolved": "17%"}}}, "atoms_in_the_cell": {"In": 24, "O": 62, "Sn": 13}, "density_g_per_cm3": 6.661, "youngs_modulus_gpa": 116.618, "mean_coordination": 5.676, "mean_bond_length_angstrom": 2.125, "formation_energy_ev_per_atom": -1.77, "static_dielectric_constant": 14.816, "refractive_index": 2.155, "bulk_modulus_gpa": 110.863, "shear_modulus_gpa": 44.017, "electronic_dielectric_constant": 4.37, "hse06_gap_between_levels_at_gamma_ev": 2.176, "failures": [], "structure_from_the_learned_potential": {"cubic_cell_side_angstrom": 10.979, "positions_angstrom": {"In": [[8.454, 7.537, 6.505], [9.44, 4.053, 7.086], [0.89, 3.909, 4.421], [5.265, 8.237, 5.758], [10.355, 7.806, 9.143], [3.523, 1.43, 9.94], [7.495, 5.713, 9.725], [2.463, 2.47, 1.829], [1.722, 4.243, 9.787], [3.696, 5.47, 3.673], [4.686, 4.732, 0.473], [6.523, 7.304, 2.217], [0.566, 10.361, 10.515], [10.24, 9.173, 2.332], [4.136, 6.625, 8.694], [0.719, 1.668, 7.546], [5.946, 10.235, 8.071], [2.681, 0.872, 4.807], [1.374, 6.297, 6.744], [5.013, 10.81, 2.416], [3.307, 3.503, 6.698], [9.389, 6.183, 1.068], [8.192, 4.269, 3.841], [7.777, 9.464, 0.181]], "O": [[9.418, 0.046, 3.847], [8.195, 1.929, 9.759], [2.602, 7.114, 2.526], [5.495, 5.772, 9.906], [6.857, 2.924, 2.731], [8.791, 4.502, 10.935], [2.181, 4.309, 2.762], [9.905, 8.988, 10.933], [7.022, 9.169, 6.393], [9.242, 8.506, 4.744], [7.794, 10.042, 9.179], [10.572, 7.569, 6.951], [7.602, 4.198, 8.112], [5.153, 3.659, 7.725], [8.149, 5.939, 2.716], [2.853, 5.804, 10.836], [10.779, 3.813, 8.796], [7.273, 3.151, 5.416], [1.415, 10.85, 6.435], [9.458, 10.183, 6.799], [8.017, 5.608, 5.746], [5.192, 5.656, 2.2], [6.347, 8.417, 3.964], [6.35, 0.314, 4.045], [8.554, 6.971, 8.528], [5.542, 6.535, 7.051], [1.637, 2.492, 5.826], [0.757, 3.048, 0.352], [5.335, 0.925, 9.265], [7.092, 1.056, 7.394], [5.009, 4.272, 4.899], [3.889, 7.298, 4.673], [0.051, 10.963, 1.47], [3.39, 3.154, 0.109], [8.155, 9.156, 2.253], [4.914, 8.685, 9.396], [3.502, 10.179, 3.835], [6.657, 0.247, 1.001], [0.124, 6.292, 10.488], [1.964, 8.786, 0.338], [6.14, 3.258, 10.694], [7.635, 7.25, 0.33], [2.44, 5.09, 5.374], [1.264, 1.66, 3.319], [1.761, 8.328, 5.869], [0.497, 9.464, 8.614], [2.377, 7.578, 8.3], [2.643, 5.063, 8.062], [9.735, 1.984, 7.001], [2.689, 10.537, 9.425], [4.179, 1.804, 3.048], [10.838, 4.955, 5.949], [10.89, 7.164, 2.09], [3.587, 0.26, 0.792], [2.373, 2.432, 8.541], [4.308, 1.752, 5.805], [10.018, 3.248, 3.609], [4.221, 9.708, 6.889], [9.2, 2.04, 1.181], [5.146, 8.916, 1.367], [0.704, 9.451, 3.847], [10.606, 0.993, 9.4]], "Sn": [[7.22, 2.115, 0.925], [10.32, 1.41, 2.756], [9.968, 2.855, 10.399], [10.879, 9.334, 5.758], [3.83, 9.409, 10.888], [5.693, 2.274, 4.402], [7.764, 9.853, 4.262], [6.475, 2.49, 8.715], [8.882, 0.502, 8.167], [2.485, 8.497, 3.936], [2.37, 9.465, 7.689], [6.306, 4.755, 6.431], [1.526, 6.905, 0.873]]}}, "structure_relaxed_by_dft": {"cubic_cell_side_angstrom": 10.967, "positions_angstrom": {"In": [[8.445, 7.524, 6.496], [9.432, 4.056, 7.078], [0.888, 3.905, 4.408], [5.266, 8.235, 5.749], [10.352, 7.789, 9.131], [3.514, 1.433, 9.927], [7.481, 5.703, 9.716], [2.463, 2.455, 1.823], [1.712, 4.244, 9.774], [3.692, 5.463, 3.67], [4.678, 4.725, 0.482], [6.515, 7.298, 2.218], [0.562, 10.353, 10.497], [10.248, 9.152, 2.313], [4.126, 6.621, 8.693], [0.713, 1.657, 7.531], [5.942, 10.217, 8.069], [2.679, 0.873, 4.807], [1.372, 6.292, 6.727], [5.011, 10.794, 2.42], [3.296, 3.5, 6.701], [9.379, 6.16, 1.076], [8.184, 4.264, 3.844], [7.774, 9.447, 0.177]], "O": [[9.415, 0.073, 3.874], [8.182, 1.923, 9.731], [2.608, 7.109, 2.52], [5.484, 5.772, 9.906], [6.845, 2.926, 2.73], [8.776, 4.484, 10.929], [2.176, 4.306, 2.738], [9.906, 8.967, 10.928], [7.022, 9.158, 6.4], [9.238, 8.491, 4.733], [7.797, 10.031, 9.17], [10.563, 7.562, 6.936], [7.591, 4.193, 8.104], [5.138, 3.657, 7.729], [8.132, 5.931, 2.716], [2.863, 5.805, 10.816], [10.76, 3.816, 8.787], [7.267, 3.142, 5.424], [1.413, 10.838, 6.419], [9.448, 10.188, 6.767], [8.0, 5.607, 5.732], [5.192, 5.653, 2.204], [6.344, 8.425, 3.955], [6.361, 0.325, 4.037], [8.554, 6.945, 8.515], [5.534, 6.528, 7.049], [1.628, 2.496, 5.821], [0.75, 3.035, 0.355], [5.326, 0.914, 9.265], [7.067, 1.049, 7.37], [5.011, 4.271, 4.896], [3.892, 7.285, 4.675], [0.073, 10.955, 1.468], [3.377, 3.157, 0.101], [8.164, 9.171, 2.251], [4.913, 8.683, 9.394], [3.51, 10.165, 3.843], [6.639, 0.237, 0.993], [0.133, 6.266, 10.469], [1.954, 8.767, 0.333], [6.12, 3.248, 10.686], [7.631, 7.243, 0.333], [2.438, 5.084, 5.361], [1.265, 1.654, 3.322], [1.765, 8.314, 5.859], [0.485, 9.464, 8.592], [2.368, 7.576, 8.305], [2.632, 5.065, 8.05], [9.715, 1.99, 6.983], [2.679, 10.528, 9.415], [4.176, 1.806, 3.052], [10.811, 4.966, 5.92], [10.885, 7.133, 2.102], [3.565, 0.267, 0.803], [2.363, 2.429, 8.53], [4.303, 1.75, 5.811], [10.01, 3.258, 3.57], [4.213, 9.697, 6.887], [9.18, 2.002, 1.171], [5.121, 8.897, 1.376], [0.714, 9.437, 3.832], [10.592, 0.993, 9.387]], "Sn": [[7.203, 2.109, 0.929], [10.314, 1.407, 2.746], [9.951, 2.843, 10.384], [10.87, 9.324, 5.741], [3.819, 9.402, 10.881], [5.688, 2.269, 4.409], [7.771, 9.853, 4.258], [6.461, 2.482, 8.704], [8.863, 0.505, 8.143], [2.494, 8.486, 3.931], [2.363, 9.456, 7.682], [6.297, 4.752, 6.432], [1.526, 6.884, 0.873]]}}, "run_times": ["melt and quench on the learned potential PET-MAD-S 1.6 (99 atoms): 5,874 s on 4 vCPUs (Intel Xeon).", "melt and quench on the learned potential PET-MAD-S 1.6, 2 runs (99 atoms): 2,923 to 5,347 s each on 16 vCPUs (AMD EPYC).", "r²SCAN response to a field in our DFT code, 4 runs (99 to 102 atoms): 30 to 36 s each on one H100."]}